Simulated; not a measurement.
{"formula": "ScVCu4Al2", "space_group": "I4_1/amd", "property": "altermagnetism and spin splitting", "method": {"name": "r²SCAN", "program": "dft", "known_error": "Its classing of a given order agreed with a second analysis for all 137 antiferromagnets in our tests, so it is as sure as the calculated order and structure."}, "notes": ["In the calculated order, spins are opposed in half of the V–V pairs at 4.27 Å and in all at 6.03 Å. The real crystal's pattern can be another.", "The remaining notes are on the crystal's structure and ground state.", "r²SCAN can give a metal moments that are too large, or that the real one lacks, and can choose the wrong order."], "caution": "The crystal's structure or ground state is in some doubt; see the notes after the results.", "values": {"is_altermagnet": false, "largest_spin_moment_within_a_sphere_μB": 1.74}, "structure": {"origin_choice": 2, "cell": {"a": 6.031, "c": 12.117}, "sites": [["Sc", "4a", 0, 0.75, 0.125], ["V", "4b", 0, 0.25, 0.375], ["Cu", "16f", 0.2635, 0, 0], ["Al", "8e", 0, 0.25, 0.1227]], "relaxed_in": "r²SCAN", "starting_structure": "a calculated one from the Open Quantum Materials Database"}, "ground_state": {"method": "r²SCAN", "program": "dft", "energy_above_hull_meV_per_atom": 73, "magnetic_order": "antiferromagnetic"}, "notes_on_the_results": {"notes": ["It isn't an altermagnet, since a translation takes one spin's atoms to the other's, which makes the two spins' bands the same at every k-point. None of the orders that were searched is one.", "The remaining notes are on the crystal's structure and ground state.", "In its magnetic order, a distortion strains the crystal by up to 0.2% and shifts atoms by up to 0.03 Å, which is averaged out in the structure that is given."]}}